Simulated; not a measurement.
{"formula": "Rb3CeP2Se8", "space_group": "P2_1/c", "property": "magnetic ground state among collinear orders", "method": {"name": "r²SCAN+rVV10", "program": "dft", "known_error": "On compounds of Ce, Yb and the actinides in our tests, it told rightly whether a magnet has a net moment or is an antiferromagnet in 29 of 41, and gave moments to 30 of 43 that have no magnetic order. Its competing phases and elements may have used any of our builds. Put on one zero, their energies agreed within 0.13 meV per atom in nine of ten, but about one magnetic run in fifty ended in another state."}, "notes": ["The moments are spins alone, and a site's is that within a sphere whose radius is about 0.4 of its atom's shortest bond.", "r²SCAN leaves the 4f electron of trivalent Ce at the Fermi level, which can make an insulator a metal. A partly filled 4f shell has several states in r²SCAN, and a calculation can end in one that is up to 0.1 eV per atom above the lowest.", "The moment on Ce is the spin alone, without the orbital moment, which opposes the spin and is usually larger."], "caution": "Some of these results are doubtful; see the notes after them.", "structure": {"cell": {"a": 9.513, "b": 18.127, "c": 10.016, "beta": 89.34}, "sites": [["Rb", "4e", 0.0995, 0.2089, 0.141], ["Rb", "4e", 0.2352, 0.0315, 0.5182], ["Rb", "4e", 0.3969, 0.7036, 0.858], ["Ce", "4e", 0.2755, 0.5129, 0.4705], ["P", "4e", 0.0273, 0.5991, 0.7237], ["P", "4e", 0.4962, 0.1054, 0.243], ["Se", "4e", 0.0409, 0.0217, 0.1813], ["Se", "4e", 0.0732, 0.6272, 0.9294], ["Se", "4e", 0.1734, 0.6567, 0.5869], ["Se", "4e", 0.1907, 0.1298, 0.8286], ["Se", "4e", 0.277, 0.6177, 0.2269], ["Se", "4e", 0.3757, 0.182, 0.3652], ["Se", "4e", 0.4511, 0.5149, 0.7505], ["Se", "4e", 0.4627, 0.1257, 0.0268]], "relaxed_in": "r²SCAN+rVV10", "starting_structure": "a calculated one from the Materials Project"}, "values": {"magnetic_order": "antiferromagnetic", "kind_of_order_is_decided_in_this_method": false, "net_moment_μB_per_formula_unit": 0.0, "site_moments_μB": {"Ce": [0.99, -0.99]}}, "ground_state": {"method": "r²SCAN+rVV10", "program": "dft", "energy_above_hull_meV_per_atom": 0}, "notes_on_the_results": {"notes": ["By their coarse meshes of k-points, the list's energies can be several meV off.", "The magnetic order is undecided, since the lowest states are too close to rank with confidence. One of them has a net moment of 0.5 μB per formula unit, and the values are for another. Spins are parallel out to 9.51 Å, and opposed in all of the Ce–Ce pairs at 9.95 Å and in none at 10.02 Å. The spins form alternating (010) layers, 9.1 Å apart.", "This is the lowest state found from 14 collinear starts. The list's distances and energies, per Ce, are from rougher runs with fewer k-points, on the structure relaxed from parallel spins. With the full k-points, and relaxed only where that promised a gain, this state lies 4.5 meV per Ce below parallel spins. Relaxing this order promised next to no gain, so its structure is the one to which the parallel start relaxed. The list leaves out further states, from −6.6 up.", "Beside the open 4f shell of trivalent Ce, the gap in r²SCAN+rVV10 usually opens at the 4f levels, and one of this size was typically a third of HSE06's in our tests."]}}